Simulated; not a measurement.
{"formula": "Ni5Ir2Zn", "space_group": "Fmm2", "property": "orbital make-up of the electronic states", "method": {"name": "r²SCAN, with Löwdin's projections of the states", "program": "our DFT code", "known_error": "In our tests on 61 crystals, our DFT code and VASP agreed within 0.05 eV on a centre and 1 point on a share nine times in ten, but another choice of orbitals often changes a share by 10 to 60% of itself, and typically moves a centre by 0.1 eV, or by 0.3 for an early metal's d and 0.7 for a metal's p."}, "notes": ["Our DFT code projects the states on free atoms' orbitals, made orthogonal by Löwdin's method, and our own script averages over energy, so counts and shares are approximate.", "A shell's centre is the mean energy of the middle 80% of its filled states, over all its element's atoms, and its marks are the means around their 10% and 90% points. Its count includes its share of the bonds, so a formally empty shell has one too.", "In our tests against measurement (in arXiv:1505.05245 and arXiv:2007.11150), r²SCAN put the d states of Zn and Cd 1.6 to 3.2 eV too high.", "Energies are from the Fermi level, and states are counted down to −12 eV, or −17 for Zn 3d. A shell may have gaps between its marks, so its centre is a mean and needn't be a level. Weight in a distant band can pull a mark far out, and the centre too.", "Densities of states are of both spins, and are converged to about 5%, except beside narrow peaks and in dips. Those at the Fermi level are averaged over about 0.1 eV, so beside a steep edge they take in its tail.", "The rest of the states lies in shells that aren't named, such as most elements' outer s, or in no orbital, as between the atoms. Most metals' empty p shells aren't projected on, so their neighbours' counts and shares take in part of that weight.", "These states are calculated without spin–orbit coupling, which would split Ir 5d.", "The remaining notes are on the crystal's structure and ground state.", "r²SCAN can give a metal moments that are too large, or that the real one lacks, and can choose the wrong order."], "values": {"filled_shells": {"Ni 3d": {"electrons_per_atom": 8.8, "centre_eV": -2.12, "lower_mark_eV": -4.2, "upper_mark_eV": -0.7}, "Ir 5d": {"electrons_per_atom": 8.1, "centre_eV": -3.67, "lower_mark_eV": -6.0, "upper_mark_eV": -0.7}, "Zn 3d": {"electrons_per_atom": 10.0, "centre_eV": -7.45, "lower_mark_eV": -7.6, "upper_mark_eV": -6.5}}, "states_at_the_fermi_level_per_eV_per_atom": 1.12, "mean_states_per_eV_per_atom_in_ranges_from_the_fermi_level": {"−1.5 to 0 eV": 1.56, "−0.3 to 0 eV": 0.99, "0 to 0.3 eV": 1.13, "0 to 1.5 eV": 0.67}, "shares_at_the_fermi_level_percent": {"Ni 3d": 68, "Ir 5d": 25, "the rest": 7}, "states_at_the_fermi_level_per_eV_per_atom_of_its_element": {"Ni 3d": 1.22, "Ir 5d": 1.13, "Zn 3d": 0.011}}, "structure": {"cell": {"a": 5.186, "b": 8.345, "c": 8.788}, "sites": [["Ni", "4a", 0, 0, 0], ["Ni", "8b", 0.25, 0.25, 0.0804], ["Ni", "8d", 0.2459, 0, 0.2492], ["Ir", "8c", 0, 0.2453, 0.8284], ["Zn", "4a", 0, 0, 0.5051]], "relaxed_in": "r²SCAN", "starting_structure": "a calculated one from the Alexandria database"}, "ground_state": {"method": "r²SCAN", "program": "our DFT code", "energy_above_hull_meV_per_atom": 39, "magnetic_order": "ferromagnetic"}, "notes_on_the_results": {"notes": ["Within 1.5 eV of the Fermi level the density of states, per eV and atom and averaged over about 0.1 eV, is highest (2.10) at −1.05 eV. Within 1.5 eV of the Fermi level it is lowest (0.28) at +1.45 eV."]}, "run_times": {"this_property": ["Our DFT code, r²SCAN single point with density of states (8 atoms, 9×9×9 k-mesh, 17×17×17 k-mesh for the density of states, spin-polarised): 2.9 min on 16 vCPUs (AMD EPYC)."]}}